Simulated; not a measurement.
{"film": "HfSi", "face": "HfSi(210)", "precursor": "Hf(CH3O)(MeCp)2(CH3)", "co_reactants": ["SiH4", "H2"], "abbreviations": {"MeCpH": "1-methylcyclopentadiene, C6H8", "MeCp": "methylcyclopentadienyl, C6H7"}, "about": "A calculated cycle of thermal atomic layer deposition (ALD), in growth on one face of the film itself, so it says nothing of nucleation on another material. Its values are calculated, and use a measurement only where they say so. The precursor and the process may never have been tried, and volatility wasn't calculated. * marks an adsorbed species, (g) a gas and (s) a solid. Formulas show which atoms are joined, and no multiple bonds.", "caveat": "In rev-vdW-DF2's tests of this slab with Cl, CO and an adatom, a finer k-mesh than the energies' moved an energy of adsorption by up to 0.004 eV (0.2%), a wider cell (where the site was the same) by 0.009 eV (0.5%), and more held layers by 0.07 eV (4.1%), where the percentages are of those energies' mean size.", "series": ["Thermal ALD on HfSi(210) with SiH4 and then H2, in which the metal's precursor changes", "Thermal ALD on HfSi(210) from Hf(CH3O)(MeCp)2(CH3), in which the co-reactant changes", "Thermal ALD from Hf(CH3O)(MeCp)2(CH3) and SiH4 and then H2, in which the film or its face changes"], "conditions": "Hf(CH3O)(MeCp)2(CH3) at 10 Pa for 2 s, then SiH4 at 100 Pa for 10 s, then H2 at 100 Pa for 10 s, each followed by 5 s in vacuum.", "method": {"slab": "The slab was cut from the crystal at rev-vdW-DF2's lattice (a = 6.878, b = 3.778, c = 5.234 Å), and is 6.0 Å thick, with its lowest 42% of atoms held and Si outermost. In rev-vdW-DF2 it had the lowest surface energy of 39 endings of 9 low-index faces that aren't polar, each in its smallest cell, at chemical potentials midway between those of the film's equilibria with its two neighbouring solids.", "dft": "Plane-wave PAW DFT in our DFT code. Each adsorbed fragment and each step was calculated alone on a slab about 11 to 14 Å wide. Learned potentials proposed poses and paths, and rev-vdW-DF2 gave the structures and the adsorbates' harmonic vibrations. r²SCAN+rVV10, optB88-vdW and RPBE are single points on those. optB88-vdW is close kin to rev-vdW-DF2, so their agreement shows little. RPBE has no dispersion, and can leave a molecule unbound on those structures, which acts as a false barrier to its landing, so its kinetics means little for bulky precursors.", "network": "The steps were listed by rule: the loss of each ligand, the scissions of small fragments, chosen transfers of H and of ligands, and the ways to volatile products. A step outside that list may be faster. A metal complex or silane that any of our cycles doses is taken only in the pose in which it lands, even where a step makes it on the face. Some have a form that is lower by 0.2 to about 2 eV, so such a step can be far too slow. A larger ligand breaks down only by the one or two routes that a rough search with the learned potential PET-MAD found easiest, and takes H in one order. That choice matters: for one Ru precursor, adding other cycles' carbon fragments cut the growth 7 to 600 times, and the precursor's own deposition thousands of times.", "rates": "Harmonic transition-state theory, on the adsorbates' own modes less a saddle's lowest, with those under 50 cm⁻¹ raised to that, and ideal gases with their full entropy. There's no tunnelling, and equivalent paths count once. Diffusion and a molecule's landing in its adsorbed state are assumed to have no barrier. An atom joins or leaves a solid, with no barrier, as a bare adatom. On a flat face a lone one usually lies well above the solid, so the last ligand may leave more easily at a real step or island. A metal atom can also do so with one of the face's O, as at a kink, and in a further run with one halogen. Either can give etching, which may or may not be real. Where DFT's layers of a compound film's own elements, or of Al or Zn, gather into islands, atoms also pass straight between those and the solids, which can speed etching as well as growth, though a step's values are a lone adatom's. Other atoms first have to leave theirs.", "simulation": "Our own mean-field rate equations, with 15 sites a nm² and nothing fitted to measurements, ran from the clean face for up to 100 cycles. Residues can go on building up for thousands, so even a growth that isn't marked as still changing may later fall, or stop. By-products never return, one with a metal, Si or B but no C or H leaves no faster than its vapour pressure in that functional allows (where it isn't also a reactant, and the calculated solids and 100 Pa of O2 can make it up; RPBE's is often many powers of ten above the others', and can give false etching), and the face keeps its structure. In a cycle, residues stay on top and block the face, and a solid that their chemical potentials favour is only noted. The precursor was also run by itself, on the steps that all its cycles on this face share, and once more with its metal's carbides, nitrides, oxides and phosphides free to grow and one atomic layer of the film within reach. Any carbon of its own can also become graphite, with no barrier, in a third such run, and in no other. In those three its own O, and its N except on a nitride, are crowded as its other fragments are. No other solid has a surface of its own, so the model can miss the growth of an oxide that ends a real window. The cycles ended sooner only where they repeated exactly, or were very slow to integrate. Any others are marked as still changing if their deposit varied by over 5% plus 0.005 atoms a nm² in the last 30, unless they swing. A swing's mean can depend on the time steps. The metal and each calculated compound of the film's two elements can grow, with no barrier to nucleation or to mixing, though a bare metal atom reaches a compound only through its pure solid, and one atomic layer of the earlier film can react in each cycle, or in the whole of a reactant's run by itself. Many windows rest on that depth. Si or B that nothing takes up stays adsorbed, so its dose limits itself by assumption. Bare foreign adatoms that are under 1e-20 a site name no solid, unless the face also holds islands of them, or bare carbon chains.", "crowding": "A fragment's binding weakens as in DFT's layers of it, or of one with the same two or more atoms other than H, and steeply beyond the densest, which a small cell can make too sharp for a large ligand. Any other, and NH3, is raised by the layer's spreading pressure times its van der Waals footprint, and if it's volatile by at most its binding. Any attraction in DFT's layers is left out, unless single atoms gather into islands. A gas with a calculated vapour pressure counts as volatile above 1e-4 Pa, a sharp switch that can itself start or stop the growth. Only this cycle's own layers lend their curves, so another cycle on this face may crowd the same fragment differently. A molecule that may lie on top of the layer takes almost no room, so one that evaporates slowly can pile up past a layer. A metal complex's saddle is raised as its reactants are, and any other by the mean of its two sides. There are no hydrogen bonds between unlike species, so NH3 and H2O are hindered too much. In 5678 of our rev-vdW-DF2 calculations of a fragment or a saddle in a layer of another, made after this rule was chosen, the mean rise was 0.52 eV, and 0.80 eV by this rule, whose mean error was 0.50 eV (77% of the rises' mean size). 40% of those layers were of O, CO, Cl or F, and 75% on pure metals. A full layer can jam, since a step's products need their whole size in it, which can give a false lack of growth. Growth can be very sensitive to those sizes: making one residue 7% smaller cut one cycle's a hundredfold, and giving fragments that differ only in H their own sizes, in place of one, moved some onsets by over 200 K, in several functionals alike. The model also assumes that H crowds only H, that bare metal atoms crowd only each other, that a co-reactant's own O, N, halogen, Si, B, Al or Zn species crowd only each other (but for O beside a halide or oxide precursor), and that all the rest crowd each other. In DFT's layers those groups do crowd each other. The assumption stands in for a real layer's defects and for reactions on top of it, so the groups' amounts can add up to more than a real face holds. One further run has a single group. Where a layer was calculated in two cells, and its lone fragment binds more strongly in the wider one than in the narrower, that gain is left out, as is any smaller repulsion."}, "checks_against_measurements": ["This model missed our pass mark against published processes (70% of each outcome right, and temperatures within 50 K, better than guessing their median and 75% in order). So did an earlier version, whose cases guided its changes. It ran at its own doses, on flat faces, and is fitted to no case, but wasn't built blind to any. Growth counted, self-limited or not, at any temperature that the paper tried, unless one foreign solid stayed favoured. The figures are rev-vdW-DF2's. Its new cases are too few for a pass. Of 6 processes that grew the metal, it grew it in 3, but all of those are just old cases with one more dose. In 6 that grew an oxide or a nitride, it grew no metal, but nothing else either. For 7 precursors, its temperatures of decomposition were a mean 219 K from the published ones (42% of the absolute temperature; +162 K with its sign), or 120 K (23%; +40 K) if their carbon can become graphite, against 85 K for guessing their median. Many of the published ones are only upper bounds, and one is disputed. On the old cases, which are no test of the changes, it grew the metal in 19 of the 24 that did (RPBE in 4, and rev-vdW-DF2 in 2 if every adsorbate crowds every other), and wrongly in 3 of the 11 that didn't. It was off by 78 K (16%; +58 K) in 18 lowest reported temperatures of growth, against 47 K for guessing, and by 267 K (50%; +255 K) in 8 of decomposition, or 126 K (24%; +37 K) with graphite, against 86 K. Temperatures outside 50 to 650 °C count as those ends, and without graphite 9 of the 15 precursors didn't decompose below 650 °C. Most of the processes that grew the metal burn the ligands of Ru, Rh or Ir, and none confirms the model's growth from a chloride, or of a silicide or an aluminide.", "The model also missed our pass mark on published processes for Co, Cu, Ni, Pt, W and four nitrides, with no silicide or aluminide among them. They were listed beforehand, but the model was then changed after runs on closely related cycles, and a few weren't calculated. In rev-vdW-DF2 it grew the metal in 13 of 15 that did (7 if every adsorbate crowds every other, and 4 in RPBE), though two of those were only a Cu precursor's own decomposition. The count stayed at 13 until more of nitrogen's steps were added, which made it 14, but that came after these results had been seen, so the gain is no test. It grew the metal in just 2 of 12 more that had been set aside as poorer tests. It grew a conducting nitride in 2 of 10 that did, and only from 450 °C. Of 28 that gave an oxide, another nitride or nothing, it wrongly grew the conductor in 11 (4 with that crowding), and nothing in 14. With O₂ or O₃ as the only co-reactant, all 12 processes of Co, Cu, Ni and W really gave oxides, but it gave the metal in 7. It was off by a mean 122 K (23% of the absolute temperature; +89 K with its sign) in 11 lowest reported temperatures of growth, most of all on the nitrides, against 79 K for guessing their median. In 11 temperatures of decomposition, many only bounds and none on Cu or Ni, it was off by 264 K (51%; +264 K), or 135 K (26%; +84 K) with graphite, against 66 K. Those figures count as 650 °C the 2 that didn't grow below that, and the 7 that didn't decompose (1 with graphite).", "Against the tabulated enthalpies of 26 whole reactions of 12 precursors (halides, carbonyls and RuO₄), for each molecule of precursor, the mean absolute error was 1.57 eV (47% of the mean size) in rev-vdW-DF2, 1.59 (47%) in r²SCAN+rVV10, 1.94 (57%) in optB88-vdW and 1.76 (52%) in RPBE. Every one was too far uphill in every method, so the methods' spread doesn't show this error. VASP repeated three of them in all but RPBE, and was a further 0.05 to 0.36 eV uphill (2% to 13% of the error). In rev-vdW-DF2, 93 differences between them of over 0.3 eV (5.1 on average) were 15% off, and 95% had the right sign. So rev-vdW-DF2 missed our pass mark (0.5 eV and 15%). For 3 that burn two precursors' ligands, the mean absolute error was 5.53 eV (8.9% of the mean size) in rev-vdW-DF2, 4.46 (7.1%) in r²SCAN+rVV10, 5.67 (9.1%) in optB88-vdW and 4.88 (7.8%) in RPBE. So rev-vdW-DF2 missed our pass mark (the same).", "Against 15 barriers of small molecules on Ru, Rh, Ir and NiAl, derived from measurements (three are those of functionals that match molecular beams, one of them RPBE), the mean absolute error was 0.41 eV (46% of the mean size) in rev-vdW-DF2, 0.50 (55%) in r²SCAN+rVV10, 0.35 (39%) in optB88-vdW and 0.16 (18%) in RPBE. On average rev-vdW-DF2 put the 7 from the gas 0.56 eV (77%) too low, the 5 splittings on the surface 0.29 eV (31%) too low and the 3 recombinations 0.28 eV (22%) too high. In rev-vdW-DF2, 29 differences between them of over 0.2 eV (0.87 on average) were 58% off, and 86% had the right sign. So rev-vdW-DF2 missed our pass mark (0.2 eV and 25%, with differences under 50% off and 85% right in sign). RPBE met it. Trends between faces are barely tested. No measured case had a halogen, a precursor or a large ligand, or was on Mo or a silicide.", "Against 9 binding energies of H, O and small molecules on Ru, Rh and Ir, derived from measurements, the mean absolute error was 0.33 eV (29% of the mean size) in rev-vdW-DF2, 0.49 (43%) in r²SCAN+rVV10, 0.33 (29%) in optB88-vdW and 0.29 (25%) in RPBE. In rev-vdW-DF2, all of them were too strong. RPBE's error is mostly that of NH₃ and two alkanes, which it binds too weakly or not at all. In rev-vdW-DF2, 7 differences between them of over 0.2 eV (0.61 on average) were 25% off, and 100% had the right sign. So rev-vdW-DF2 missed our pass mark (0.2 eV and 25%, with differences under 50% off and 85% right in sign). Trends between faces are barely tested. No measured case had a halogen, a precursor or a large ligand, or was on Mo or a compound."], "this_network": {"fragments": 99, "steps": {"with a saddle": 148, "with an estimated top": 3}, "layers": 15}, "how_steps_are_given": "Each functional's list is the reaction energy and the barrier (electronic, in eV), and log10 of the rate constant per second at 200, 300 and 400 °C. All are for the bare face, and count from reactants that lie apart, so crowding changes them. A rate is the constant times each reactant's coverage, and a landing's is for one site at its dose's pressure. The bonds and the prefactor are rev-vdW-DF2's, and the prefactor goes with the electronic barrier at 300 °C. The lists of fastest steps rank only scissions, chosen transfers and desorption, and not additions or most other reverse steps, which may be faster.", "cycle": {"simulation": "rev-vdW-DF2's at 625 °C", "outcome": "self-limited growth, off the film's composition, with solid SiC favoured", "its last cycle's balance for each Hf atom, to two figures, without traces but with side reactions, which an endless supply of gas can make huge": "Hf(CH3O)(MeCp)2(CH3)(g) + 1.9 SiH4(g) → 0.93 HfSi2(s) + 0.056 HfSi(s) + 0.33 cyclo[C(CH2)CHCHCHCH](g) + 0.1 C2H4(g) + 5.2 C2H2(g) + 0.91 CO(g) + 6.5 H2(g) + 0.058 CH3(g) + 0.35 CH4(g) + 0.086 H2O(g)", "route": "One closed route along that cycle's net flows, for one unit of HfSi2. Others run beside it, so its net reaction needn't be the balance. On balance this route takes up no H2.", "net": {"reaction": "Hf(CH3O)(MeCp)2(CH3)(g) + 2 SiH4(g) → HfSi2(s) + cyclo[C(CH2)CHCHCHCH](g) + 7/2 C2H2(g) + CO(g) + 15/2 H2(g)", "electronic energy, and free energy at 200, 300 and 400 °C with each gas at 1 bar, in eV": {"rev-vdW-DF2": [12.94, 5.23, 3.88, 2.51], "r²SCAN+rVV10": [14.18, 6.46, 5.11, 3.75], "optB88-vdW": [13.07, 5.36, 4.01, 2.65], "RPBE": [11.76, 4.05, 2.7, 1.34]}, "agreement": "The functionals agree on the sign at 300 °C, where they differ by up to 2.41 eV, or 61% of its mean size."}, "doses": [{"dose": "Hf(CH3O)(MeCp)2(CH3)", "sum": "Hf(CH3O)(MeCp)2(CH3)(g) → Hf(cyclo[C(CH2)CHCHCHCH])* + cyclo[C(CH2)CHCHCHCH](g) + CO(g) + 4 H2(g) + 1/2 C2*", "steps": [{"step": "Hf(CH3O)(MeCp)2(CH3)(g) → Hf(CH3O)(MeCp)2(CH3)*", "rev-vdW-DF2": [-1.9, 0.0, 3.6, 3.6, 3.5], "r²SCAN+rVV10": [-2.08, 0.0, 3.6, 3.6, 3.5], "optB88-vdW": [-2.05, 0.0, 3.6, 3.6, 3.5], "RPBE": [0.29, 0.29, -8.7, -8.0, -7.4]}, {"step": "Hf(CH3O)(MeCp)2(CH3)* → Hf(MeCp)2(CH3)* + CH3O*", "note": "Its top is the highest of several saddles.", "rev-vdW-DF2": [-0.1, 0.37, 8.8, 9.4, 9.9], "r²SCAN+rVV10": [0.01, 0.38, 8.6, 9.3, 9.7], "optB88-vdW": [0.05, 0.38, 8.6, 9.3, 9.8], "RPBE": [0.04, 0.44, 7.9, 8.7, 9.3], "bonds_at_the_saddle": "Hf–O 3.04 Å", "log10_prefactor": 12.6}, {"step": "Hf(MeCp)2(CH3)* → Hf(MeCp)(CH3)* + (MeCp)*", "rev-vdW-DF2": [-0.48, 0.35, 9.2, 9.8, 10.3], "r²SCAN+rVV10": [-0.41, 0.37, 9.0, 9.7, 10.2], "optB88-vdW": [-0.46, 0.31, 9.6, 10.2, 10.6], "RPBE": [-0.84, 0.3, 9.8, 10.3, 10.7], "bonds_at_the_saddle": "Hf–C 2.85 Å", "log10_prefactor": 12.9}, {"step": "Hf(MeCp)(CH3)* → Hf(MeCp)* + CH3*", "rev-vdW-DF2": [0.99, 1.41, -1.7, 0.9, 2.7], "r²SCAN+rVV10": [1.12, 1.6, -3.7, -0.7, 1.3], "optB88-vdW": [1.05, 1.39, -1.5, 1.1, 2.9], "RPBE": [1.06, 1.38, -1.4, 1.2, 3.0], "bonds_at_the_saddle": "Hf–C 3.91 Å", "log10_prefactor": 13.3}, {"step": "Hf(MeCp)* → Hf(cyclo[C(CH2)CHCHCHCH])* + H*", "rev-vdW-DF2": [0.05, 0.71, 6.0, 7.0, 7.8], "r²SCAN+rVV10": [-0.01, 0.73, 5.8, 6.9, 7.6], "optB88-vdW": [0.08, 0.77, 5.4, 6.5, 7.4], "RPBE": [0.21, 0.97, 3.2, 4.7, 5.8], "bonds_at_the_saddle": "C–H 1.64 Å", "log10_prefactor": 13.3}, {"step": "(MeCp)* → cyclo[C(CH2)CHCHCHCH]* + H*", "rev-vdW-DF2": [0.27, 1.03, 2.9, 4.5, 5.7], "r²SCAN+rVV10": [0.28, 1.1, 2.1, 3.9, 5.1], "optB88-vdW": [0.34, 1.11, 2.0, 3.8, 5.1], "RPBE": [0.5, 1.3, 0.0, 2.2, 3.7], "bonds_at_the_saddle": "C–H 1.70 Å", "log10_prefactor": 13.6}, {"step": "cyclo[C(CH2)CHCHCHCH]* → cyclo[C(CH2)CHCHCHCH](g)", "rev-vdW-DF2": [2.49, 2.49, -7.2, -2.7, 0.4], "r²SCAN+rVV10": [2.63, 2.63, -8.7, -4.0, -0.7], "optB88-vdW": [2.45, 2.45, -6.8, -2.4, 0.7], "RPBE": [1.21, 1.21, 6.4, 8.5, 10.0], "log10_prefactor": 19.2}, {"step": "CH3O* → HCHO* + H*", "rev-vdW-DF2": [0.56, 1.4, -1.4, 0.8, 2.5], "r²SCAN+rVV10": [0.54, 1.48, -2.3, 0.1, 1.9], "optB88-vdW": [0.67, 1.49, -2.4, 0.0, 1.8], "RPBE": [0.94, 1.83, -6.1, -3.0, -0.8], "bonds_at_the_saddle": "C–H 1.71 Å", "log10_prefactor": 13.1}, {"step": "HCHO* → HCO* + H*", "rev-vdW-DF2": [0.21, 0.77, 6.5, 7.7, 8.6], "r²SCAN+rVV10": [0.25, 0.86, 5.5, 6.9, 7.9], "optB88-vdW": [0.24, 0.79, 6.2, 7.5, 8.4], "RPBE": [0.33, 0.85, 5.6, 7.0, 8.0], "bonds_at_the_saddle": "C–H 1.72 Å", "log10_prefactor": 14.4}, {"step": "HCO* → CO* + H*", "rev-vdW-DF2": [0.21, 0.62, 7.9, 8.9, 9.6], "r²SCAN+rVV10": [0.24, 0.68, 7.3, 8.4, 9.2], "optB88-vdW": [0.22, 0.67, 7.4, 8.5, 9.3], "RPBE": [0.24, 0.64, 7.7, 8.7, 9.5], "bonds_at_the_saddle": "C–H 1.50 Å", "log10_prefactor": 14.4}, {"step": "CO* → CO(g)", "rev-vdW-DF2": [1.43, 1.43, 1.8, 4.3, 6.0], "r²SCAN+rVV10": [1.51, 1.51, 0.9, 3.6, 5.4], "optB88-vdW": [1.39, 1.39, 2.2, 4.6, 6.3], "RPBE": [0.83, 0.83, 8.2, 9.6, 10.5], "log10_prefactor": 16.9}, {"step": "CH3* → CH2* + H*", "rev-vdW-DF2": [-0.16, 0.82, 5.8, 7.1, 8.0], "r²SCAN+rVV10": [-0.17, 0.91, 4.8, 6.3, 7.3], "optB88-vdW": [-0.16, 0.85, 5.5, 6.8, 7.8], "RPBE": [-0.04, 0.89, 5.0, 6.4, 7.4], "bonds_at_the_saddle": "C–H 1.71 Å", "log10_prefactor": 14.3}, {"step": "CH2* → CH* + H*", "rev-vdW-DF2": [0.26, 0.97, 3.9, 5.5, 6.6], "r²SCAN+rVV10": [0.28, 1.06, 2.9, 4.7, 6.0], "optB88-vdW": [0.25, 1.0, 3.5, 5.2, 6.4], "RPBE": [0.31, 0.99, 3.6, 5.3, 6.5], "bonds_at_the_saddle": "C–H 1.73 Å", "log10_prefactor": 14.0}, {"step": "CH* → C* + H*", "rev-vdW-DF2": [0.78, 1.69, -3.8, -0.9, 1.2], "r²SCAN+rVV10": [0.95, 1.84, -5.4, -2.1, 0.1], "optB88-vdW": [0.75, 1.73, -4.2, -1.2, 0.9], "RPBE": [1.01, 1.78, -4.7, -1.6, 0.6], "bonds_at_the_saddle": "C–H 1.79 Å", "log10_prefactor": 14.0}, {"step": "2 C* → C2*", "times": "1/2", "rev-vdW-DF2": [-0.84, 0.83, 4.7, 6.2, 7.3], "r²SCAN+rVV10": [-1.08, 0.84, 4.5, 6.1, 7.2], "optB88-vdW": [-0.7, 0.85, 4.5, 6.1, 7.1], "RPBE": [-1.08, 0.67, 6.4, 7.6, 8.4], "bonds_at_the_saddle": "C–C 2.42 Å", "log10_prefactor": 13.5}, {"step": "2 H* → H2*", "times": "4", "rev-vdW-DF2": [0.09, 0.67, 6.5, 7.7, 8.6], "r²SCAN+rVV10": [0.1, 0.71, 6.1, 7.4, 8.3], "optB88-vdW": [0.05, 0.66, 6.6, 7.8, 8.6], "RPBE": [-0.03, 0.62, 7.1, 8.2, 9.0], "bonds_at_the_saddle": "H–H 1.29 Å", "log10_prefactor": 13.6}, {"step": "H2* → H2(g)", "times": "4", "rev-vdW-DF2": [0.38, 0.38, 11.0, 11.6, 11.9], "r²SCAN+rVV10": [0.44, 0.44, 10.4, 11.1, 11.5], "optB88-vdW": [0.37, 0.37, 11.2, 11.7, 12.1], "RPBE": [0.18, 0.18, 13.0, 13.1, 13.1], "log10_prefactor": 14.9}]}, {"dose": "SiH4", "sum": "HfSi(s) + 2 SiH4(g) → HfSi2(s) + 4 H2(g) + Si*", "steps": [{"step": "SiH4(g) → SiH4*", "times": "2", "rev-vdW-DF2": [-1.21, 0.0, 5.2, 5.1, 5.1], "r²SCAN+rVV10": [-1.31, 0.0, 5.2, 5.1, 5.1], "optB88-vdW": [-1.14, 0.0, 5.2, 5.1, 5.1], "RPBE": [-0.58, 0.0, 5.2, 5.1, 5.1]}, {"step": "SiH4* → SiH3* + H*", "times": "2", "rev-vdW-DF2": [-0.03, 0.19, 11.7, 11.9, 12.2], "r²SCAN+rVV10": [-0.05, 0.22, 11.4, 11.7, 12.0], "optB88-vdW": [0.04, 0.22, 11.4, 11.8, 12.0], "RPBE": [0.07, 0.23, 11.3, 11.7, 11.9], "bonds_at_the_saddle": "Si–H 1.89 Å", "log10_prefactor": 13.7}, {"step": "SiH3* → SiH2* + H*", "times": "2", "rev-vdW-DF2": [0.03, 0.23, 11.2, 11.6, 11.8], "r²SCAN+rVV10": [0.08, 0.27, 10.9, 11.3, 11.6], "optB88-vdW": [0.03, 0.26, 10.9, 11.3, 11.6], "RPBE": [0.07, 0.25, 11.0, 11.4, 11.6], "bonds_at_the_saddle": "Si–H 1.98 Å", "log10_prefactor": 13.6}, {"step": "SiH2* → SiH* + H*", "times": "2", "rev-vdW-DF2": [0.29, 0.57, 7.9, 8.9, 9.6], "r²SCAN+rVV10": [0.37, 0.62, 7.4, 8.5, 9.2], "optB88-vdW": [0.31, 0.6, 7.6, 8.6, 9.3], "RPBE": [0.38, 0.58, 7.8, 8.8, 9.5], "bonds_at_the_saddle": "Si–H 2.15 Å", "log10_prefactor": 13.9}, {"step": "SiH* → Si* + H*", "times": "2", "rev-vdW-DF2": [-0.11, 0.29, 10.8, 11.2, 11.5], "r²SCAN+rVV10": [-0.16, 0.29, 10.7, 11.1, 11.5], "optB88-vdW": [-0.02, 0.39, 9.7, 10.3, 10.8], "RPBE": [-0.07, 0.35, 10.1, 10.7, 11.1], "bonds_at_the_saddle": "Si–H 1.92 Å", "log10_prefactor": 13.7}, {"step": "HfSi(s) + Si* → HfSi2(s)", "reaction_energy_eV": {"rev-vdW-DF2": -0.21, "r²SCAN+rVV10": -0.19, "optB88-vdW": -0.21, "RPBE": -0.19}}, {"step": "2 H* → H2*", "times": "4", "values": "as above"}, {"step": "H2* → H2(g)", "times": "4", "values": "as above"}]}, {"dose": "H2", "sum": "Hf(cyclo[C(CH2)CHCHCHCH])* + 1/2 H2(g) + 1/2 C2* + Si* → HfSi(s) + 7/2 C2H2(g)", "steps": [{"step": "H2(g) → H2*", "times": "1/2", "rev-vdW-DF2": [-0.38, 0.0, 5.8, 5.7, 5.7], "r²SCAN+rVV10": [-0.44, 0.0, 5.8, 5.7, 5.7], "optB88-vdW": [-0.37, 0.0, 5.8, 5.7, 5.7], "RPBE": [-0.18, 0.0, 5.5, 5.4, 5.4]}, {"step": "H2* → 2 H*", "times": "1/2", "rev-vdW-DF2": [-0.09, 0.58, 7.4, 8.3, 8.9], "r²SCAN+rVV10": [-0.1, 0.61, 7.2, 8.1, 8.7], "optB88-vdW": [-0.05, 0.62, 7.1, 8.0, 8.7], "RPBE": [0.03, 0.65, 6.7, 7.7, 8.4], "bonds_at_the_saddle": "H–H 1.29 Å", "log10_prefactor": 13.4}, {"step": "Hf(cyclo[C(CH2)CHCHCHCH])* + H* → Hf(MeCp)*", "rev-vdW-DF2": [-0.05, 0.66, 6.2, 7.4, 8.3], "r²SCAN+rVV10": [0.01, 0.74, 5.4, 6.7, 7.7], "optB88-vdW": [-0.08, 0.69, 5.9, 7.2, 8.1], "RPBE": [-0.21, 0.76, 5.2, 6.6, 7.6], "bonds_at_the_saddle": "C–H 1.64 Å", "log10_prefactor": 13.2}, {"step": "Hf(MeCp)* → Hf* + (MeCp)*", "rev-vdW-DF2": [1.47, 2.0, -8.2, -4.5, -1.9], "r²SCAN+rVV10": [1.81, 2.29, -11.3, -7.1, -4.1], "optB88-vdW": [1.44, 1.93, -7.4, -3.9, -1.4], "RPBE": [1.75, 2.21, -10.4, -6.3, -3.5], "bonds_at_the_saddle": "Hf–C 3.35 Å", "log10_prefactor": 13.1}, {"step": "(MeCp)* → cyclo[C(CH2)CHCHCHCH]* + H*", "values": "as above"}, {"step": "cyclo[C(CH2)CHCHCHCH]* → cyclo[C(CH)CHCHCHCH]* + H*", "rev-vdW-DF2": [0.43, 1.11, 2.5, 4.4, 5.6], "r²SCAN+rVV10": [0.44, 1.18, 1.8, 3.7, 5.1], "optB88-vdW": [0.49, 1.2, 1.6, 3.6, 5.0], "RPBE": [0.7, 1.33, 0.2, 2.4, 4.0], "bonds_at_the_saddle": "C–H 1.60 Å", "log10_prefactor": 14.1}, {"step": "cyclo[C(CH)CHCHCHCH]* → cyclo[C(C)CHCHCHCH]* + H*", "rev-vdW-DF2": [0.24, 0.8, 5.8, 7.0, 8.0], "r²SCAN+rVV10": [0.26, 0.87, 5.0, 6.4, 7.4], "optB88-vdW": [0.23, 0.83, 5.5, 6.8, 7.8], "RPBE": [0.3, 0.86, 5.2, 6.6, 7.6], "bonds_at_the_saddle": "C–H 1.67 Å", "log10_prefactor": 14.1}, {"step": "cyclo[C(C)CHCHCHCH]* → CHCHC(C)CHCH*", "rev-vdW-DF2": [0.5, 1.36, 0.1, 2.4, 4.0], "r²SCAN+rVV10": [0.45, 1.39, -0.2, 2.1, 3.8], "optB88-vdW": [0.57, 1.47, -1.0, 1.4, 3.2], "RPBE": [0.75, 1.65, -2.9, -0.1, 1.9], "bonds_at_the_saddle": "C–C 2.21 Å", "log10_prefactor": 14.3}, {"step": "CHCHC(C)CHCH* → CHCHCCHCH* + C*", "rev-vdW-DF2": [0.15, 0.8, 4.9, 6.3, 7.4], "r²SCAN+rVV10": [0.25, 0.93, 3.5, 5.2, 6.4], "optB88-vdW": [0.07, 0.76, 5.3, 6.7, 7.7], "RPBE": [0.37, 0.92, 3.6, 5.3, 6.5], "bonds_at_the_saddle": "C–C 1.84 Å", "log10_prefactor": 13.4}, {"step": "CHCHCCHCH* → CHCHCCHC* + H*", "rev-vdW-DF2": [0.15, 0.97, 3.9, 5.5, 6.7], "r²SCAN+rVV10": [0.18, 1.02, 3.4, 5.1, 6.3], "optB88-vdW": [0.18, 1.04, 3.3, 5.0, 6.2], "RPBE": [0.18, 1.05, 3.1, 4.8, 6.0], "bonds_at_the_saddle": "C–H 1.68 Å", "log10_prefactor": 14.1}, {"step": "CHCHCCHC* → CHCCHC* + CH*", "rev-vdW-DF2": [0.69, 1.62, -2.9, -0.1, 2.0], "r²SCAN+rVV10": [0.69, 1.7, -3.8, -0.7, 1.4], "optB88-vdW": [0.64, 1.56, -2.2, 0.5, 2.5], "RPBE": [0.67, 1.65, -3.3, -0.3, 1.8], "bonds_at_the_saddle": "C–C 2.55 Å", "log10_prefactor": 14.2}, {"step": "CHCCHC* → CCHCC* + H*", "rev-vdW-DF2": [0.54, 1.18, 2.2, 4.2, 5.6], "r²SCAN+rVV10": [0.57, 1.28, 1.2, 3.3, 4.9], "optB88-vdW": [0.57, 1.18, 2.2, 4.2, 5.6], "RPBE": [0.75, 1.39, -0.1, 2.3, 4.0], "bonds_at_the_saddle": "C–H 1.96 Å", "log10_prefactor": 14.6}, {"step": "CCHCC* → CCHC* + C*", "rev-vdW-DF2": [0.29, 1.27, 0.0, 2.3, 3.9], "r²SCAN+rVV10": [0.38, 1.33, -0.7, 1.7, 3.4], "optB88-vdW": [0.2, 1.26, 0.1, 2.4, 4.0], "RPBE": [0.38, 1.3, -0.3, 2.1, 3.7], "bonds_at_the_saddle": "C–C 2.26 Å", "log10_prefactor": 13.5}, {"step": "CCHC* + H* → CHCHC*", "rev-vdW-DF2": [-0.61, 0.63, 6.5, 7.7, 8.5], "r²SCAN+rVV10": [-0.67, 0.65, 6.4, 7.5, 8.4], "optB88-vdW": [-0.61, 0.67, 6.1, 7.4, 8.2], "RPBE": [-0.65, 0.6, 6.9, 8.0, 8.7], "bonds_at_the_saddle": "C–H 1.62 Å", "log10_prefactor": 13.2}, {"step": "CHCHC* → CHC* + CH*", "rev-vdW-DF2": [0.7, 1.68, -3.4, -0.3, 1.8], "r²SCAN+rVV10": [0.64, 1.76, -4.2, -1.1, 1.2], "optB88-vdW": [0.69, 1.66, -3.2, -0.2, 1.9], "RPBE": [0.67, 1.62, -2.7, 0.2, 2.2], "bonds_at_the_saddle": "C–C 2.09 Å", "log10_prefactor": 14.4}, {"step": "2 CH* → C2H2*", "rev-vdW-DF2": [-0.03, 1.25, -0.3, 2.0, 3.6], "r²SCAN+rVV10": [0.04, 1.36, -1.5, 1.1, 2.8], "optB88-vdW": [0.06, 1.3, -0.9, 1.5, 3.2], "RPBE": [0.01, 1.3, -0.9, 1.6, 3.3], "bonds_at_the_saddle": "C–C 2.31 Å", "log10_prefactor": 13.0}, {"step": "2 C* → C2*", "values": "as above"}, {"step": "C2* + H* → CHC*", "times": "3/2", "rev-vdW-DF2": [-0.2, 0.82, 4.8, 6.3, 7.4], "r²SCAN+rVV10": [-0.22, 0.89, 4.1, 5.7, 6.9], "optB88-vdW": [-0.2, 0.8, 5.0, 6.5, 7.5], "RPBE": [-0.35, 0.82, 4.8, 6.3, 7.4], "bonds_at_the_saddle": "C–H 1.87 Å", "log10_prefactor": 13.5}, {"step": "CHC* + H* → C2H2*", "times": "5/2", "rev-vdW-DF2": [-0.55, 0.74, 6.0, 7.4, 8.4], "r²SCAN+rVV10": [-0.55, 0.89, 4.4, 6.0, 7.2], "optB88-vdW": [-0.54, 0.67, 6.7, 7.9, 8.8], "RPBE": [-0.58, 0.76, 5.8, 7.2, 8.2], "bonds_at_the_saddle": "C–H 2.06 Å", "log10_prefactor": 13.9}, {"step": "C2H2* → C2H2(g)", "times": "7/2", "rev-vdW-DF2": [2.41, 2.41, -8.0, -3.6, -0.6], "r²SCAN+rVV10": [2.57, 2.57, -9.7, -5.0, -1.7], "optB88-vdW": [2.29, 2.29, -6.7, -2.5, 0.4], "RPBE": [1.61, 1.61, 0.5, 3.4, 5.4], "log10_prefactor": 17.6}, {"step": "Hf* → Hf(s)", "reaction_energy_eV": {"rev-vdW-DF2": -1.46, "r²SCAN+rVV10": -1.71, "optB88-vdW": -1.49, "RPBE": -1.51}}, {"step": "1/2 Hf(s) + Si* → 1/2 HfSi2(s)", "times": "2", "reaction_energy_eV": {"rev-vdW-DF2": -0.97, "r²SCAN+rVV10": -1.07, "optB88-vdW": -0.96, "RPBE": -0.96}}, {"step": "HfSi2(s) → HfSi(s) + Si*", "reaction_energy_eV": {"rev-vdW-DF2": 0.21, "r²SCAN+rVV10": 0.19, "optB88-vdW": 0.21, "RPBE": 0.19}}]}]}, "competing_reactions": {"fastest_steps_of_each_reactant_and_ligand": {"Hf(CH3O)(MeCp)2(CH3)*": [{"step": "Hf(CH3O)(MeCp)2(CH3)* → Hf(MeCp)2(CH3)* + CH3O*", "values": "as above"}, {"step": "Hf(CH3O)(MeCp)2(CH3)* → Hf(CH3O)(MeCp)2* + CH3*", "rev-vdW-DF2": [-0.28, 0.63, 6.4, 7.6, 8.4], "r²SCAN+rVV10": [-0.27, 0.65, 6.3, 7.5, 8.3], "optB88-vdW": [-0.16, 0.63, 6.5, 7.6, 8.5], "RPBE": [-0.06, 0.69, 5.8, 7.1, 8.0], "bonds_at_the_saddle": "Hf–C 2.87 Å", "log10_prefactor": 13.2}, {"step": "Hf(CH3O)(MeCp)2(CH3)* → Hf(CH3O)(MeCp)(CH3)* + (MeCp)*", "note": "Its top is the highest of several saddles.", "rev-vdW-DF2": [-1.18, 0.99, 5.1, 6.8, 7.9], "r²SCAN+rVV10": [-1.12, 1.06, 4.3, 6.1, 7.4], "optB88-vdW": [-1.06, 0.94, 5.5, 7.1, 8.3], "RPBE": [-1.05, 1.01, 4.9, 6.6, 7.8], "bonds_at_the_saddle": "Hf–C 3.22 Å", "log10_prefactor": 15.5}, {"step": "Hf(CH3O)(MeCp)2(CH3)* → Hf(CH3O)(MeCp)2(CH3)(g)", "rev-vdW-DF2": [1.9, 1.9, 2.0, 5.3, 7.7], "r²SCAN+rVV10": [2.08, 2.08, 0.1, 3.8, 6.3], "optB88-vdW": [2.05, 2.05, 0.4, 4.1, 6.6], "RPBE": [-0.29, 0.0, 13.0, 13.1, 13.1], "log10_prefactor": 22.1}], "SiH4*": [{"step": "SiH4* → SiH3* + H*", "values": "as above"}, {"step": "SiH4* → SiH4(g)", "rev-vdW-DF2": [1.21, 1.21, 3.8, 5.9, 7.4], "r²SCAN+rVV10": [1.31, 1.31, 2.8, 5.1, 6.7], "optB88-vdW": [1.14, 1.14, 4.6, 6.6, 8.0], "RPBE": [0.58, 0.58, 10.5, 11.5, 12.1], "log10_prefactor": 16.6}], "H2*": [{"step": "H2* → H2(g)", "values": "as above"}, {"step": "H2* → 2 H*", "values": "as above"}], "CH3*": [{"step": "CH3* → CH2* + H*", "values": "as above"}, {"step": "CH3* → CH3(g)", "rev-vdW-DF2": [1.97, 1.97, -3.1, 0.3, 2.7], "r²SCAN+rVV10": [1.85, 1.85, -1.8, 1.4, 3.6], "optB88-vdW": [1.88, 1.88, -2.2, 1.1, 3.4], "RPBE": [1.33, 1.33, 3.6, 5.9, 7.5], "log10_prefactor": 17.6}], "(MeCp)*": [{"step": "(MeCp)* → cyclo[C(CH2)CHCHCHCH]* + H*", "values": "as above"}], "CH3O*": [{"step": "CH3O* → CH3* + O*", "rev-vdW-DF2": [-0.91, 1.31, -0.5, 1.8, 3.5], "r²SCAN+rVV10": [-1.04, 1.29, -0.2, 2.1, 3.7], "optB88-vdW": [-0.85, 1.32, -0.5, 1.8, 3.4], "RPBE": [-0.4, 1.66, -4.2, -1.2, 0.9], "bonds_at_the_saddle": "C–O 1.96 Å", "log10_prefactor": 13.4}, {"step": "CH3O* → HCHO* + H*", "values": "as above"}]}, "the_precursor_alone": {"about": "One dose and purge of the precursor on the clean face at 400 °C, in rev-vdW-DF2's simulation.", "gases_given_off_less_taken_up_per_nm2": {"H2(g)": 5.7, "Hf(CH3O)(MeCp)2(CH3)(g)": -1.1, "CO(g)": 0.28, "CH4(g)": 0.14, "cyclo[C(CH2)CHCHCHCH](g)": 0.015}, "left_on_each_nm2": {"Hf(cyclo[C(CH2)CHCHCHCH])*": 1.1, "CCHC*": 1.1, "O*": 0.79, "CHCHCCHC*": 0.5, "C2*": 0.43, "CCHCC*": 0.35}, "one_of_its_routes": "Hf(CH3O)(MeCp)2(CH3)(g) → Hf(cyclo[C(CH2)CHCHCHCH])* + CHCHCCHC* + 2/3 CCHC* + 31/6 H2(g) + 1/2 C2* + O*", "steps": [{"step": "Hf(CH3O)(MeCp)2(CH3)(g) → Hf(CH3O)(MeCp)2(CH3)*", "values": "as above"}, {"step": "Hf(CH3O)(MeCp)2(CH3)* → Hf(MeCp)2(CH3)* + CH3O*", "values": "as above"}, {"step": "Hf(MeCp)2(CH3)* → Hf(MeCp)(CH3)* + (MeCp)*", "values": "as above"}, {"step": "(MeCp)* → cyclo[C(CH2)CHCHCHCH]* + H*", "values": "as above"}, {"step": "cyclo[C(CH2)CHCHCHCH]* → cyclo[C(CH)CHCHCHCH]* + H*", "values": "as above"}, {"step": "cyclo[C(CH)CHCHCHCH]* → cyclo[C(C)CHCHCHCH]* + H*", "values": "as above"}, {"step": "cyclo[C(C)CHCHCHCH]* → CHCHC(C)CHCH*", "values": "as above"}, {"step": "CHCHC(C)CHCH* → CHCHCCHCH* + C*", "values": "as above"}, {"step": "CHCHCCHCH* → CHCHCCHC* + H*", "values": "as above"}, {"step": "2 C* → C2*", "times": "1/2", "values": "as above"}, {"step": "Hf(MeCp)(CH3)* + CH3O* → Hf(CH3O)(MeCp)(CH3)*", "rev-vdW-DF2": [-0.6, 0.68, 4.4, 5.7, 6.5], "r²SCAN+rVV10": [-0.71, 0.7, 4.2, 5.4, 6.3], "optB88-vdW": [-0.64, 0.68, 4.4, 5.6, 6.5], "RPBE": [-0.25, 1.09, 0.1, 2.0, 3.4], "bonds_at_the_saddle": "Hf–O 3.09 Å", "log10_prefactor": 11.6}, {"step": "Hf(CH3O)(MeCp)(CH3)* → Hf(CH3O)(MeCp)* + CH3*", "rev-vdW-DF2": [0.54, 0.9, 3.5, 5.1, 6.3], "r²SCAN+rVV10": [0.62, 1.02, 2.2, 4.1, 5.4], "optB88-vdW": [0.64, 0.94, 3.1, 4.8, 6.0], "RPBE": [0.54, 0.98, 2.6, 4.4, 5.7], "bonds_at_the_saddle": "Hf–C 3.27 Å", "log10_prefactor": 13.1}, {"step": "Hf(CH3O)(MeCp)* → Hf(MeCp)* + CH3O*", "rev-vdW-DF2": [1.05, 1.7, -4.9, -1.7, 0.6], "r²SCAN+rVV10": [1.22, 1.9, -6.9, -3.4, -0.9], "optB88-vdW": [1.05, 1.68, -4.6, -1.4, 0.8], "RPBE": [0.77, 1.55, -3.2, -0.3, 1.7], "bonds_at_the_saddle": "Hf–O 4.12 Å", "log10_prefactor": 13.3}, {"step": "Hf(MeCp)* → Hf(cyclo[C(CH2)CHCHCHCH])* + H*", "values": "as above"}, {"step": "CH3O* → CH3* + O*", "values": "as above"}, {"step": "CH3* → CH2* + H*", "times": "2", "values": "as above"}, {"step": "CH2* → CH* + H*", "times": "2", "values": "as above"}, {"step": "2 CH* → C2H2*", "times": "2/3", "values": "as above"}, {"step": "C2H2* → CHC* + H*", "times": "2/3", "rev-vdW-DF2": [0.55, 1.28, 1.8, 3.9, 5.4], "r²SCAN+rVV10": [0.55, 1.44, 0.1, 2.5, 4.2], "optB88-vdW": [0.54, 1.22, 2.5, 4.5, 5.9], "RPBE": [0.58, 1.33, 1.2, 3.4, 5.0], "bonds_at_the_saddle": "C–H 2.06 Å", "log10_prefactor": 15.2}, {"step": "CHC* + CH* → CHCHC*", "times": "2/3", "rev-vdW-DF2": [-0.7, 0.97, 2.8, 4.6, 5.9], "r²SCAN+rVV10": [-0.64, 1.12, 1.2, 3.3, 4.8], "optB88-vdW": [-0.69, 0.97, 2.8, 4.6, 5.9], "RPBE": [-0.67, 0.95, 3.0, 4.8, 6.1], "bonds_at_the_saddle": "C–C 2.09 Å", "log10_prefactor": 13.2}, {"step": "CHCHC* → CCHC* + H*", "times": "2/3", "rev-vdW-DF2": [0.61, 1.24, 1.4, 3.4, 4.9], "r²SCAN+rVV10": [0.67, 1.32, 0.6, 2.8, 4.4], "optB88-vdW": [0.61, 1.28, 0.9, 3.1, 4.6], "RPBE": [0.65, 1.25, 1.3, 3.4, 4.9], "bonds_at_the_saddle": "C–H 1.62 Å", "log10_prefactor": 14.4}, {"step": "2 H* → H2*", "times": "31/6", "values": "as above"}, {"step": "H2* → H2(g)", "times": "31/6", "values": "as above"}]}, "by_thermodynamics": {"about": "Each reactant's most favourable overall reaction by itself or with the film, whatever its rate, among the calculated solids and this network's gases, by rev-vdW-DF2's free energy at 300 °C.", "Hf(CH3O)(MeCp)2(CH3)": {"reaction": "27 HfSi(s) + Hf(CH3O)(MeCp)2(CH3)(g) → 27/2 HfSi2(s) + 1/2 HfO2(s) + 14 HfC(s) + 10 H2(g)", "electronic energy, and free energy at 200, 300 and 400 °C with each gas at 1 bar, in eV": {"rev-vdW-DF2": [-8.3, -15.6, -16.57, -17.59], "r²SCAN+rVV10": [-7.45, -14.75, -15.72, -16.74], "optB88-vdW": [-9.36, -16.67, -17.63, -18.65], "RPBE": [-2.41, -9.72, -10.68, -11.7]}, "agreement": "The functionals agree on the sign at 300 °C, where they differ by up to 6.95 eV, or 46% of its mean size."}, "SiH4": {"reaction": "HfSi(s) + SiH4(g) → HfSi2(s) + 2 H2(g)", "electronic energy, and free energy at 200, 300 and 400 °C with each gas at 1 bar, in eV": {"rev-vdW-DF2": [-0.3, -0.83, -0.92, -1.03], "r²SCAN+rVV10": [-0.18, -0.71, -0.81, -0.91], "optB88-vdW": [-0.16, -0.69, -0.79, -0.89], "RPBE": [-0.02, -0.55, -0.64, -0.74]}, "agreement": "The functionals agree on the sign at 300 °C, where they differ by up to 0.28 eV, or 35% of its mean size."}, "H2": "none"}, "decomposition_in_the_gas": {"method": "Single points in Gaussian bases in our DFT code, on PBE0-D3(BJ) structures, for the single steps that a search with the learned potential OrbMol-v2 found likeliest. Saddles have transition-state theory's rates, and bonds that break without one a ceiling, from rejoining at every collision. The rates are for 10 Pa of the vapour in 100 Pa of N2, and are forward ones alone, so less is lost where the products rejoin. Surfaces, chains and routes of several steps aren't counted, and can be far faster. Against 5 measured rates of silanes' and aluminium alkyls' eliminations at high pressure, the rates were off by a mean factor of 18.1 in ωB97M-V, 19.8 in PBE0-D3(BJ) and 86.0 in r²SCAN-D4. As free-energy barriers, in ωB97M-V, 8 differences between them of over 0.2 eV (0.68 on average) were 29% off, and 100% had the right sign. So ωB97M-V missed our pass mark (tenfold, with differences under 50% off and 85% right in sign). No transition metal's rate was checked, nor the slowing at low pressure. These rates aren't in the simulation.", "Hf(CH3O)(MeCp)2(CH3)": {"fastest_at_400_°C": "Hf(CH3O)(MeCp)2(CH3) → Hf(HCHO)(MeCp)2 + CH4", "log10 of the calculated channels' forward rate per second at 200, 300 and 400 °C": {"ωB97M-V": [-6.5, -3.2, -0.9], "PBE0-D3(BJ)": [-4.5, -1.6, 0.5], "r²SCAN-D4": [-4.0, -1.2, 0.8], "ωB97M(2)": [-5.5, -2.4, -0.2]}}, "SiH4": {"fastest_at_400_°C": "SiH4 → SiH2 + H2", "doubts": ["This molecule is one of the check's. At 837 °C and high pressure, ωB97M-V's rate for single molecules is 7.4 times too slow."], "log10 of the calculated channels' forward rate per second at 200, 300 and 400 °C": {"ωB97M-V": [-13.9, -9.4, -6.3], "PBE0-D3(BJ)": [-14.8, -10.2, -6.9], "r²SCAN-D4": [-15.2, -10.5, -7.2], "ωB97M(2)": [-14.9, -10.2, -7.0], "CCSD(T)": [-14.4, -9.8, -6.7]}}, "H2": {"fastest_at_400_°C": "H2 → 2 H", "log10 of a ceiling on the calculated channels' forward rate per second at 200, 300 and 400 °C": {"ωB97M-V": [-39.8, -31.6, -25.8], "PBE0-D3(BJ)": [-38.0, -30.1, -24.5], "r²SCAN-D4": [-39.4, -31.3, -25.6], "ωB97M(2)": [-39.8, -31.6, -25.8], "CCSD(T)": [-40.2, -31.9, -26.1]}}}}, "simulated_growth": {"about": "Simulated every 25 °C. Growth is the metal's atoms a nm² in the last cycle, and counts from 0.15. It's unlimited, as in chemical vapour deposition, if it's over 30 or if a dose of the precursor by itself still deposits over a quarter as much after 200 to 1,900 s of it, on the shared steps, which lack any traps or routes that this cycle's add. That deposit may then still be changing, by tenfold or more. What one reactant deposits otherwise is named at about that share, and etching is a net loss of the metal. Such rates assume an endless supply of gas. Self-limited growth needn't be saturated, since the cycle may clear the residues that stop a reactant by itself. A window is where growth is self-limited, the metal's share of the deposit is within 9 at.% of the film's, the precursor doesn't go on depositing with its residues, and no foreign solid is named. One is named only if it's favoured at the end of every dose (in unlimited growth, of the precursor's), among the elements and the incomplete set of compounds, nearly all binary, that were calculated. The face also has to hold over one atom a nm² of each of its foreign elements, even if only in whole ligands, so a solid may be favoured within a window too. Of several, the one that gains most for each of its atoms is named, though another may be more stable. All four functionals put every checked deposition from a halide, a carbonyl or RuO4 too far uphill, by about half of its enthalpy's mean size, so a lack of growth, or etching, may be false even where they agree.", "doubt": "The precursor's carbon has no sink in the model's main runs, so any that stays shuts the face, and limits the growth by assumption. A lack of deposition by the precursor alone, or a window's upper end, is therefore no sign that it's stable. In the other limit, if its carbon can also become graphite with no barrier, which may be too easy, the precursor alone first goes on depositing at 650 °C in rev-vdW-DF2. Only bare C atoms and chains become graphite, so any other fragments can jam the face, and delay that by over 100 K.", "rev-vdW-DF2": {"outcomes": {"50 to 600 °C": "no growth of HfSi, with solid SiC favoured", "625 °C": "self-limited growth, off the film's composition, with solid SiC favoured", "650 °C": "self-limited growth, off the film's composition"}, "°C": [100, 150, 200, 250, 300, 350, 400], "Hf in a cycle": [0, 0, 0, 0, 0, 0, 0], "Si in a cycle": [0, 0, 0, 0, 0, 0, 0], "Hf from the precursor alone, with no sink for its carbon": [0, 0, 0, 0, 0, 0, 0], "Hf from the precursor alone, if its residues can form solids, and its carbon graphite, with no barrier": [0, 0, 0, 0, 0, 0, 0], "still_changing_in_the_last_cycle": "525 to 600 °C", "C left in broken ligands by its first dose": [5.8, 6.2, 7.4, 7.6, 8.4, 13, 14], "at_400_°C_where_the_cycles_give_no_growth": {"left_on_each_nm2": {"Si*": 15, "Hf(cyclo[C(CH2)CHCHCHCH])*": 2.3, "O*": 1.8}, "most_limiting_step": "The face is still slowly filling with O, of which the doses remove less than they bring."}}, "r²SCAN+rVV10": {"outcomes": {"50 to 425 °C": "no growth of HfSi, with solid SiC favoured", "450 to 475 °C": "no growth of HfSi, with solid SiO2 favoured", "500 to 650 °C": "no growth of HfSi, with solid SiC favoured"}, "°C": [100, 150, 200, 250, 300, 350, 400], "Hf in a cycle": [0, 0, 0, 0, 0, 0, 0], "Si in a cycle": [0, 0, 0, 0, 0, 0, 0], "Hf from the precursor alone, with no sink for its carbon": [0, 0, 0, 0, 0, 0, 0], "Hf from the precursor alone, if its residues can form solids, and its carbon graphite, with no barrier": [0, 0, 0, 0, 0, 0, 0], "C left in broken ligands by its first dose": [4.0, 6.2, 6.4, 7.4, 7.5, 7.8, 11], "at_400_°C_where_the_cycles_give_no_growth": {"left_on_each_nm2": {"Si*": 15, "Hf(cyclo[C(CH2)CHCHCHCH])*": 2.3, "O*": 2.2}, "most_limiting_step": "The face is still slowly filling with C and O, of which the doses remove less than they bring."}}, "optB88-vdW": {"outcomes": {"50 to 525 °C": "no growth of HfSi, with solid SiC favoured", "550 to 625 °C": "no growth of HfSi, with solid SiO2 favoured", "650 °C": "self-limited growth, off the film's composition, with solid SiO2 favoured"}, "°C": [100, 150, 200, 250, 300, 350, 400], "Hf in a cycle": [0, 0, 0, 0, 0, 0, 0], "Si in a cycle": [0, 0, 0, 0, 0, 0, 0], "Hf from the precursor alone, with no sink for its carbon": [0, 0, 0, 0, 0, 0, 0], "Hf from the precursor alone, if its residues can form solids, and its carbon graphite, with no barrier": [0, 0, 0, 0, 0, 0, 0], "still_changing_in_the_last_cycle": "500 to 625 °C", "C left in broken ligands by its first dose": [2.7, 4.1, 4.5, 5.8, 7.5, 12, 15], "at_400_°C_where_the_cycles_give_no_growth": {"left_on_each_nm2": {"Si*": 15, "O*": 2.2, "Hf(cyclo[C(CH2)CHCHCHCH])*": 2.2}, "most_limiting_step": "The face is still slowly filling with O, of which the doses remove less than they bring."}}, "RPBE": {"outcomes": {"50 to 650 °C": "no growth of HfSi"}, "°C": [100, 150, 200, 250, 300, 350, 400], "Hf in a cycle": [0, 0, 0, 0, 0, 0, 0], "Si in a cycle": [0, 0, 0, 0, 0, 0, 0], "Hf from the precursor alone, with no sink for its carbon": [0, 0, 0, 0, 0, 0, 0], "Hf from the precursor alone, if its residues can form solids, and its carbon graphite, with no barrier": [0, 0, 0, 0, 0, 0, 0], "C left in broken ligands by its first dose": [0, 0, 0, 0, 0, 0, 0], "at_400_°C_where_the_cycles_give_no_growth": {"left_on_each_nm2": {"Si*": 15}}}, "rev-vdW-DF2, if every adsorbate crowds every other": {"50 to 100 °C": "no growth of HfSi", "125 to 525 °C": "no growth of HfSi, with solid SiC favoured", "550 to 650 °C": "no growth of HfSi"}}, "one_simulated_cycle": {"about": "Cycle 100 of rev-vdW-DF2's simulation at 625 °C, on each nm². Only the largest amounts are given.", "doses": [{"dose": "Hf(CH3O)(MeCp)2(CH3)", "gases_given_off_less_taken_up": {"H2(g)": 1.8, "Hf(CH3O)(MeCp)2(CH3)(g)": -0.27, "CO(g)": 0.075, "cyclo[C(CH2)CHCHCHCH](g)": 0.056}, "left_after_its_purge": {"Si*": 15, "O*": 4.6, "C2*": 0.93, "Hf(cyclo[C(CH2)CHCHCHCH])*": 0.43, "C*": 0.068}, "change_in_solids": {"HfSi(s)": 0.031}}, {"dose": "SiH4", "gases_given_off_less_taken_up": {"H2(g)": 1.1, "SiH4(g)": -0.52, "CO(g)": 0.058, "cyclo[C(CH2)CHCHCHCH](g)": 0.024}, "left_after_its_purge": {"Si*": 15, "O*": 4.5, "C2*": 0.93, "Hf(cyclo[C(CH2)CHCHCHCH])*": 0.39, "C*": 0.073}, "change_in_solids": {"HfSi2(s)": 0.41, "HfSi(s)": -0.32}}, {"dose": "H2", "gases_given_off_less_taken_up": {"C2H2(g)": 1.4, "H2(g)": -1.1, "CO(g)": 0.11, "CH4(g)": 0.096, "C2H4(g)": 0.027, "H2O(g)": 0.023, "CH3(g)": 0.014}, "left_after_its_purge": {"Si*": 15, "O*": 4.4, "Hf(cyclo[C(CH2)CHCHCHCH])*": 0.18}, "change_in_solids": {"HfSi(s)": 0.3, "HfSi2(s)": -0.14}}]}, "simulated_window_up_to_400_°C": {"rev-vdW-DF2": "none", "r²SCAN+rVV10": "none", "optB88-vdW": "none", "RPBE": "none", "agreement": "No functional has one.", "rev-vdW-DF2, if every adsorbate crowds every other": "none"}}